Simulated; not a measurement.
{"formula": "La5NiZn4", "space_group": "P4/mmm", "property": "optical response and colour of a metal", "method": {"name": "r²SCAN", "program": "our DFT code", "known_error": "In our tests on 21 metals, its reflectance near 633 nm missed the measured one by 4 percentage points in the median, but by 19 to 28 in copper, TiN and AuAl₂, and in an earlier test by 38 in VN."}, "notes": ["The spectrum is that of independent particles, without local fields or spin–orbit coupling. The free electrons' damping isn't calculated, but taken as 0.1 eV. The transitions between bands are smeared by 0.1 eV, and their lifetimes, which would smooth peaks and dips, are left out.", "A reflectance is a flat surface's at normal incidence, and the colour is that of its mirror reflection in daylight. They and ε are means over polarisations. The film is free-standing and has that mean ε, and the sunlight is AM1.5G. The sphere is far smaller than the wavelength, and a value for a range is a mean over photon energy. The dip is the lowest clear local minimum from 390 to 750 nm, and its place is only rough.", "r²SCAN misplaces the f levels of La, so the transitions from or to them are unreliable.", "The lowest plasmon is taken as the first energy at which ε₁ rises through zero with an ε₂ under 2, or under 5 if that zero is sharp. The strongest peak of energy loss can lie far higher. Over 8 eV ε₁ often grazes zero, so the plasmon can be many eV wide, and another zero could have counted. Its energy hasn't been tested against measurement."], "structure": {"cell": {"a": 3.704, "c": 18.603}, "sites": [["La", "1a", 0, 0, 0], ["La", "2g", 0, 0, 0.2033], ["La", "2g", 0, 0, 0.411], ["Ni", "1d", 0.5, 0.5, 0.5], ["Zn", "2h", 0.5, 0.5, 0.1016], ["Zn", "2h", 0.5, 0.5, 0.3047]], "relaxed_in": "r²SCAN", "starting_structure": "a calculated one from the Alexandria database"}, "values": {"unscreened_plasma_energy_of_free_electrons_eV": 4.02, "least_unscreened_plasma_energy_over_polarisations_eV": 3.5, "polarisation_of_plasmon_and_onset": "across c", "lowest_plasmon_eV": 10.21, "interband_onset_eV": null, "reflectance_percent": {"450 nm": 58, "550 nm": 61, "633 nm": 58, "650 nm": 58}, "permittivity_at_633_nm": {"ε1": -3.4, "ε2": 21}, "dip_in_reflectance": {"wavelength_nm": 620, "reflectance_percent": 57}, "interband_ε2": {"0.5 eV": 56, "0.75 eV": 47, "1 eV": 32, "1.25 eV": 25, "1.5 eV": 25, "2 eV": 20, "3 eV": 8.9, "5 eV": 6.7}, "plasmonic_quality_−ε1/ε2_at_633_nm": 0.17, "colour_CIELAB": {"L*": 82, "a*": -6, "b*": 1, "C*": 6}, "sunlight_absorbed_by_an_opaque_piece_percent": 38, "daylight_through_a_10_nm_film_percent": 21, "width_of_hyperbolic_range_eV": 0.0, "absorption_of_a_small_sphere_in_water_um2_per_um3": {"400 to 700 nm": 19, "700 to 1350 nm": 5.5}, "mean_interband_ε2_from_800_to_2500_nm": 35}, "ground_state": {"method": "r²SCAN", "program": "our DFT code", "energy_above_hull_meV_per_atom": 24, "magnetic_order": "none"}, "repeats": [{"of": "a metal's optical spectrum", "report": ["Where the record gives no value, any figure that this repeat has for it isn't a value either.", "Optical spectrum by independent particles, in VASP with r²SCAN, on the structure that r²SCAN relaxed in our DFT code, without local fields or spin–orbit coupling. It takes from our DFT code what the highest bands add to ε₁. The free electrons' damping isn't calculated, but taken as 0.1 eV. VASP smears the transitions by 0.25 eV, against 0.1 in our DFT code, so more of the lowest ones' absorption can show at 0.5 eV.", "The free electrons' plasma energy is 3.81 eV (4.2 across c and 2.9 along c). The plasmon is given for light polarised across c, where the crystal conducts best. With the other transitions, the lowest plasmon lies at 11.83 eV, where that polarisation's ε₁ rises through zero and ε₂, with the free electrons' part, is 0.41.", "The transitions between bands give a mean ε₂ of 70 at 0.5 eV, 35 at 1 eV, 20 at 2 eV, 9.1 at 3 eV and 6.4 at 5 eV. For light polarised across c, their ε₂ is already over 1 at 0.3 eV, the lowest energy that is looked at, so no onset is given. A clear window, in which it stays under 1 just above the plasmon, is looked for only where the plasmon lies under 5 eV.", "At 633 nm (1.96 eV) the mean ε is −3.8 + 21i, so that −ε₁/ε₂ is 0.18, and a flat surface reflects 58%, as a mean over polarisations.", "It reflects 59% at 450 nm, 60% at 550 nm and 58% at 650 nm, with a dip to 58% at 626 nm. In daylight that is a lightness L* of 82, with a* = −3 (red is positive and green negative) and b* = 1 (yellow is positive and blue negative), for a chroma of 3.", "An opaque piece absorbs 38% of sunlight (AM1.5G), and a free film 10 nm thick, with its ε averaged over directions, would pass 22% of daylight.", "A sphere of it in water, far smaller than the wavelength, has a cross-section for absorption, in μm² for each μm³, of 19 from 400 to 700 nm and 5.4 from 700 to 1350 nm, as means over photon energy. It has no strong, clear peak between 0.5 and 5 eV, but rises to 81 by 5 eV. The sphere's plasmon needs ε₁ near −3.5 and a small ε₂.", "From 800 to 2500 nm the transitions between bands give a mean ε₂ of 37. Within that range their ε₂ is 70 at 0.5 eV, 46 at 0.75 eV, 35 at 1 eV, 26 at 1.25 eV and 24 at 1.5 eV.", "Between 0.3 and 8 eV, ε₁ has opposite signs for two polarisations over no range that is 0.05 eV wide, so it isn't hyperbolic.", "These values are from the mean of the spectra on several k-meshes, whose plasma energies are 3.7, 3.8 and 3.9 eV."]}], "notes_on_the_results": {"notes": ["The free electrons' plasma energy is 4.02 eV (4.3 across c and 3.5 along c). The plasmon is given for light polarised across c, where the crystal conducts best. With the transitions between bands, the lowest plasmon lies at 10.21 eV, where that polarisation's ε₁ rises through zero and ε₂, with the free electrons' part, is 0.94.", "For light polarised across c, the ε₂ of the transitions between bands is already over 1 at 0.3 eV, the lowest energy that is looked at, so no onset is given. A clear window, in which it stays under 1 just above the plasmon, is looked for only where the plasmon lies under 5 eV.", "The absorption of a small sphere of it in water has no strong, clear peak between 0.5 and 5 eV, but rises to 77 μm² per μm³ by 5 eV. The sphere's plasmon needs ε₁ near −3.5 and a small ε₂."]}, "run_times": {"this_property": ["Our DFT code, r²SCAN single point with independent-particle optics (10 atoms, 288 k-points, 200 bands, k·p interpolation between the k-points): 4.6 min on 4 vCPUs (Intel Xeon)."]}}